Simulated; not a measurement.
{"formula": "C6H6CdN4O4", "space_group": "P-1", "property": "electronic permittivity and Born charges", "method": {"name": "HSE06 perturbation theory, with the ions held, on the structure from r²SCAN+rVV10", "program": "dft", "known_error": "In our tests of HSE06 on 19 crystals without moments, the electronic permittivity was typically 2% from the measured one, and at worst 35% too low, but no tested crystal was molecular or hydrogen-bonded."}, "notes": ["The indices and the reflectance, at normal incidence, hold well below the gap and above the vibrations, and the polarisability is by Clausius and Mossotti's relation. A single permittivity is a mean over directions, and the single index and the reflectance follow from the mean electronic permittivity. The principal indices are listed lowest first, and the birefringence is their spread.", "Tensors have x along a and y in the plane of a and b, and a Born tensor is that of the atom at its site's listed position, with a row for each direction of the field. An element's sites are numbered in the structure's order.", "The structure's stability wasn't tested in HSE06.", "The remaining notes are on the crystal's structure and ground state.", "r²SCAN makes azides too stable beside N₂. So an azide can seem stable though the real one would release energy by giving off N₂.", "The gap in r²SCAN+rVV10 is typically 20 to 30% too narrow, by our tests."], "caution": "The crystal's structure or ground state is in some doubt; see the notes after the results.", "values": {"electronic_permittivity": 2.85, "refractive_index": 1.69, "principal_refractive_indices": [1.543, 1.643, 1.863], "birefringence": 0.32, "reflectance_below_the_gap": 0.066, "electronic_polarisability_Å3_per_formula_unit": 20.1, "electronic_permittivity_tensor": [[2.42, 0.1, 0.11], [0.1, 2.69, 0.12], [0.11, 0.12, 3.44]], "born_charges_e": [{"site": "Cd1", "mean": 2.62, "tensor": [[2.53, -0.38, 0.19], [0, 2.46, 0.49], [0.2, 0.06, 2.89]]}, {"site": "Cd2", "mean": 2.67, "tensor": [[2.18, 0.46, 0.04], [-0.17, 2.41, -0.23], [-0.59, -0.23, 3.43]]}, {"site": "C1", "mean": 1.89, "tensor": [[0.44, 0.18, -0.03], [0.41, 2.65, 0.04], [-0.05, 0.2, 2.57]]}, {"site": "C2", "mean": -0.05, "tensor": [[-0.09, -0.04, -0.03], [-0.08, 0.01, 0.38], [-0.09, 0.04, -0.09]]}, {"site": "C3", "mean": -0.2, "tensor": [[0.07, 0.01, 0.07], [-0.05, 0.02, -0.11], [0.07, -0.08, -0.68]]}, {"site": "C4", "mean": 0.0, "tensor": [[0.04, 0.05, 0.04], [0.04, 0, -0.36], [0, -0.4, -0.03]]}, {"site": "C5", "mean": -0.07, "tensor": [[-0.03, -0.01, -0.02], [0.05, -0.16, -0.27], [-0.01, -0.01, -0.03]]}, {"site": "C6", "mean": -0.09, "tensor": [[-0.05, -0.03, 0.08], [-0.03, -0.04, 0.29], [0.03, 0.39, -0.18]]}, {"site": "O1", "mean": -1.5, "tensor": [[-0.7, 0, 0.01], [-0.11, -2.04, -0.86], [-0.01, -0.76, -1.76]]}, {"site": "O2", "mean": -1.43, "tensor": [[-0.72, -0.03, -0.05], [-0.01, -1.73, 0.8], [-0.12, 0.63, -1.85]]}, {"site": "O3", "mean": -1.51, "tensor": [[-0.91, -0.21, 0.36], [-0.21, -0.72, -0.23], [0.35, -0.36, -2.9]]}, {"site": "O4", "mean": -1.17, "tensor": [[-1.17, -0.18, 0.08], [-0.23, -1.21, -0.06], [-0.26, -0.39, -1.14]]}, {"site": "N1", "mean": -1.56, "tensor": [[-1.81, -0.4, -1.2], [-0.47, -1.09, -0.45], [-1.04, -0.39, -1.77]]}, {"site": "N2", "mean": 1.36, "tensor": [[2.24, 0.92, 2.0], [0.98, 0.22, 0.84], [1.98, 0.76, 1.61]]}, {"site": "N3", "mean": 0.84, "tensor": [[0.06, -0.13, -0.46], [-0.06, 0.16, 0.08], [-0.19, 0.13, 2.31]]}, {"site": "N4", "mean": -1.12, "tensor": [[-1.54, -0.51, -0.84], [-0.5, -0.66, -0.35], [-0.96, -0.4, -1.15]]}, {"site": "H1", "mean": 0.15, "tensor": [[0.16, 0.01, 0.03], [0.04, 0.11, -0.03], [0.02, -0.02, 0.18]]}, {"site": "H2", "mean": 0.22, "tensor": [[0.27, -0.01, -0.02], [0.03, 0.22, -0.08], [0.07, -0.1, 0.18]]}, {"site": "H3", "mean": 0.17, "tensor": [[0.16, 0, 0.02], [0, 0.15, 0], [-0.05, -0.04, 0.2]]}, {"site": "H4", "mean": 0.23, "tensor": [[0.22, 0.11, 0.01], [0.05, 0.38, 0.01], [0.06, 0.13, 0.08]]}, {"site": "H5", "mean": 0.49, "tensor": [[0.56, -0.08, -0.39], [0, 0.43, -0.12], [-0.04, 0.02, 0.48]]}, {"site": "H6", "mean": 0.71, "tensor": [[0.46, 0.31, 0.24], [0.25, 0.85, 0.36], [0.44, 0.73, 0.8]]}]}, "structure": {"cell": {"a": 6.56, "b": 7.798, "c": 9.325, "alpha": 98.6, "beta": 99.16, "gamma": 106.94}, "sites": [["Cd", "1a", 0, 0, 0], ["Cd", "1c", 0, 0.5, 0], ["C", "2i", 0.1487, 0.3312, 0.2794], ["C", "2i", 0.1889, 0.2664, 0.5365], ["C", "2i", 0.2077, 0.3937, 0.4453], ["C", "2i", 0.2285, 0.3232, 0.6881], ["C", "2i", 0.2759, 0.5789, 0.512], ["C", "2i", 0.3111, 0.6313, 0.664], ["O", "2i", 0.0484, 0.1626, 0.2309], ["O", "2i", 0.2007, 0.4517, 0.2039], ["O", "2i", 0.3108, 0.5549, 0.8939], ["O", "2i", 0.3598, 0.1327, 0.988], ["N", "2i", 0.1185, 0.7968, 0.1213], ["N", "2i", 0.2917, 0.8626, 0.2057], ["N", "2i", 0.2828, 0.5035, 0.7492], ["N", "2i", 0.4596, 0.9285, 0.2864], ["H", "2i", 0.145, 0.1221, 0.4886], ["H", "2i", 0.2174, 0.234, 0.7665], ["H", "2i", 0.2997, 0.6833, 0.4459], ["H", "2i", 0.3589, 0.7719, 0.7231], ["H", "2i", 0.4022, 0.0816, 0.9007], ["H", "2i", 0.4697, 0.2549, 0.0296]], "relaxed_in": "r²SCAN+rVV10", "starting_structure": "a measured one from the Crystallography Open Database"}, "ground_state": {"method": "r²SCAN+rVV10", "program": "dft", "energy_above_hull_meV_per_atom": 327, "magnetic_order": "none"}, "notes_on_the_results": {"notes": ["Light that passes straight through the layers has indices of 1.614 and 1.816, which differ by 0.203.", "The remaining notes are on the crystal's structure and ground state.", "The crystal's relaxation moved far from the starting structure."]}, "run_times": {"this_property": ["HSE06 single point (42 atoms, 12 k-points): 14 s on 16 vCPUs (AMD EPYC).", "HSE06 DFPT permittivity and Born charges with their ground state (42 atoms, 12 k-points, further k-points of its own for the field's response): 2.2 min on 32 vCPUs (Intel Xeon).", "Together these used 75 vCPU-minutes."]}}